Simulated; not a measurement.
{"formula": "KLiTl2Cl8", "space_group": "I-4", "property": "band gap", "method": {"name": "HSE06, without phonons or spin–orbit coupling, but for the values that name the coupling", "program": "dft", "known_error": "In our tests on 150 semiconductors to which it gave 1 to 4 eV, HSE06 missed the measured gap by 0.3 eV on average, and was up to about 1 eV too narrow in ionic ones."}, "notes": ["The change that spin–orbit coupling makes to the gap is from HSE06 made self-consistent with it."], "values": {"band_gap_eV": 3.34, "gap_type": "direct", "valence_top_at": "Γ", "conduction_bottom_at": "Γ", "least_direct_gap_eV": 3.34, "band_gap_with_spin_orbit_eV": 3.33, "least_direct_gap_with_spin_orbit_eV": 3.33}, "structure": {"cell": {"a": 6.567, "c": 14.932}, "sites": [["K", "2a", 0, 0, 0], ["Li", "2c", 0, 0.5, 0.25], ["Tl", "2b", 0, 0, 0.5], ["Tl", "2d", 0, 0.5, 0.75], ["Cl", "8g", 0.1818, 0.2491, 0.4073], ["Cl", "8g", 0.1958, 0.7707, 0.8278]], "relaxed_in": "r²SCAN+rVV10", "starting_structure": "a calculated one from the Alexandria database"}, "ground_state": {"method": "r²SCAN+rVV10", "program": "dft", "energy_above_hull_meV_per_atom": 48, "band_gap_eV": 2.45, "band_gap_with_spin_orbit_eV": 2.44, "magnetic_order": "none"}, "run_times": {"this_property": ["HSE06 single point with band energies (12 atoms, 32 k-points, bands at 3 k-points): 23 s on 16 vCPUs (Intel Xeon).", "HSE06 single point (12 atoms, 16 k-points): 7 s on 16 vCPUs (Intel Xeon).", "HSE06+SOC single point (12 atoms, 16 k-points): 58 s on 16 vCPUs (Intel Xeon).", "Together these used 23 vCPU-minutes."]}}